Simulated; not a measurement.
{"material": "amorphous SiO₂/largely crystalline HfO₂ with an oxide layer of 50% Sr and 50% Ti", "family": "dipole layers between amorphous silica and largely crystalline hafnia", "design": {"dopant": "Sr", "codopant": "Ti", "share": 50}, "added_cations_1e14_per_cm2": {"Sr": 3.63, "Ti": 3.63}, "method": "Learned potentials made this structure. NEP89 quenched the two films, and PET-MAD relaxed them, and then, with every mass set to 25 u, melted the middle of the stack at 5000 K, held it at 3200 K for 4.5 ps, cooled it to 1400 K in 9 ps and then to 100 K, and relaxed it. r²SCAN at 500 eV (PAW, Γ point, dipole correction) then relaxed it for up to 12 steps, towards 0.12 eV/Å. Atoms tagged 0 stayed where the potentials put them, and those tagged 2 moved as one body. The undoped stacks' and crystalline oxides' values were calculated beforehand in the DFT code, with the same PAW files. A threshold shift is the vacuum step of a blank, which is the same stack with a layer of HfO₂, less this stack's.", "check_against_measurements": "This method missed its check: for six elements, differences between mean shifts were 0.32 V off, where 0.25 was allowed and predicting no change gives 0.44. That supports a large change's direction, and not its size. The other quantities are unchecked. Measured with Sr alone, in other stacks: the most negative of five caps of unknown dose (Kirsch et al., Applied Physics Letters, 2008), whose shifts were 0.25 to 0.6 V in size (Sivasubramani et al., VLSI Symposium 2007). Measured with Ti alone, in other stacks: about +0.25 V for 1 nm of its oxide (Maeng et al., Applied Physics Letters 96, 082905, 2010).", "limits": "There is no silicon channel, gate metal or fixed charge, and the layer was put at the interface by hand. The potentials have no explicit long-range electrostatics. PET-MAD's energies favour large dipoles more than r²SCAN's do, so it probably exaggerates differences between layers. The slab's free faces can set its gap. The melt's height is fixed by an assumed volume for each oxide, which the added thickness mostly repeats.", "note": "This is one small glass. Its step scatters from glass to glass by 0.6 to 1.2 V, depending on the layer, so only the mean of many is a prediction. A state's shares are as the DFT code divides it among the atoms, and another division would give other shares.", "zero_of_the_shifts": "The blank only adds HfO₂ to HfO₂, which should shift nothing, yet its vacuum step lies 0.26 ± 0.05 V from that of the stack with no layer, for an unknown cause. So the zero of these shifts is unsure by about that much, and those from the blank were mostly more negative than the measured ones.", "threshold_shift_of_all_cells_V": {"mean": -0.597, "standard_error": 0.075, "cells": 128, "mean_from_the_stack_with_no_layer": -0.332}, "r2SCAN": {"vacuum_step_hafnia_less_silica_eV": -1.983, "slab_gap_eV": 2.519, "highest_filled_state_shares": {"O": 0.94, "Si": 0.04, "Hf": 0.0, "Sr": 0.02, "Ti": 0.0}, "lowest_empty_state_shares": {"O": 0.19, "Si": 0.0, "Hf": 0.06, "Sr": 0.0, "Ti": 0.75}, "threshold_shift_V": -0.016, "largest_force_left_eV_per_angstrom": 0.077, "dopants": {"Sr": {"effective_coordination_number": 4.75, "oxygen_bond_angstrom": 2.539, "share_of_its_oxygens_on_Si": 0.5, "share_of_its_oxygens_on_Hf": 0.39}, "Ti": {"effective_coordination_number": 4.12, "oxygen_bond_angstrom": 1.859, "share_of_its_oxygens_on_Si": 0.32, "share_of_its_oxygens_on_Hf": 0.53}}, "Si_O_Si_bridges": 44, "oxygens_on_one_Si": 8, "O_O_bonds": 0}, "HSE06_on_that_structure": {"vacuum_step_hafnia_less_silica_eV": -2.135, "slab_gap_eV": 3.832}, "structure_from_the_learned_potentials": {"cell_angstrom": [10.5, 10.5, 29.0], "elements": "O O O O Si O O Si O O O Si O O Si O O Si O O O O O O O O O O Si O Si O Si O O Si O Si O O O O Si O Si O O Si O O Si Si Si O O Si O O O O O Si Si O Si Si O Si Si Si O O O O O O O O O O O Hf Hf O Hf Hf O O O O O O O O O O O O O Hf O Hf O Hf O O O Hf O O O O Hf O O O O O Hf O Hf O Hf Hf Hf Hf Hf Hf Hf Hf O O O Hf Hf O O Hf O O O Hf O Hf Sr Sr O O O O Ti Ti O O O Ti O Sr O O Sr O Ti O", "tags": "10111101010011110011001101001001100010001001010101010111000000010100100111211111222121211122212122222212121112221111221211211111212212222222111211111111111111111111", "positions_angstrom": [[1.274, 2.119, 9.73], [8.316, 8.392, 5.428], [1.55, 4.769, 10.542], [1.327, 0.231, 12.413], [0.675, 3.45, 10.476], [8.71, 4.588, 12.523], [6.318, 6.711, 5.25], [5.376, 2.639, 12.664], [1.421, 1.264, 5.504], [6.671, 0.605, 10.095], [6.534, 1.057, 5.929], [5.37, 5.598, 5.942], [5.315, 8.817, 10.074], [4.481, 4.98, 9.376], [8.449, 8.576, 11.501], [0.354, 3.101, 12.064], [9.181, 1.003, 5.57], [1.27, 0.757, 8.801], [7.463, 9.69, 12.221], [6.842, 1.772, 12.396], [0.269, 9.429, 5.705], [5.67, 9.144, 5.737], [7.983, 7.164, 12.171], [3.311, 7.378, 9.178], [2.613, 5.385, 7.545], [4.944, 3.789, 11.611], [7.86, 4.992, 8.106], [8.038, 2.604, 7.287], [5.222, 5.127, 10.78], [3.978, 0.631, 5.705], [2.709, 4.539, 6.161], [6.824, 5.248, 10.79], [4.032, 7.925, 10.533], [3.137, 3.019, 6.458], [5.168, 0.045, 8.002], [8.206, 8.943, 8.329], [0.817, 10.119, 9.88], [0.126, 0.5, 6.087], [1.202, 4.577, 5.568], [2.591, 0.856, 7.874], [5.895, 3.403, 14.017], [9.595, 8.329, 7.75], [6.825, 8.054, 6.011], [2.962, 8.554, 11.512], [2.78, 1.459, 6.373], [4.128, 1.69, 12.861], [8.992, 4.563, 5.766], [8.208, 5.682, 11.458], [10.44, 6.802, 5.776], [9.218, 0.768, 11.263], [10.389, 5.257, 6.249], [0.16, 10.355, 11.374], [3.793, 6.082, 8.385], [9.999, 8.894, 11.891], [9.652, 3.629, 9.792], [7.574, 0.664, 11.433], [3.939, 5.173, 5.273], [8.042, 10.459, 7.763], [7.034, 8.044, 7.64], [0.086, 0.824, 7.7], [4.993, 6.322, 7.342], [9.786, 8.22, 6.135], [7.77, 4.099, 6.756], [8.224, 8.764, 9.923], [9.235, 4.966, 8.976], [5.241, 10.412, 9.63], [6.305, 4.276, 6.098], [5.329, 0.082, 6.379], [9.986, 3.783, 13.231], [7.97, 1.132, 6.652], [10.423, 5.112, 7.884], [4.012, 0.448, 10.501], [4.031, 3.828, 16.015], [9.838, 3.689, 20.119], [5.731, 7.103, 23.696], [10.038, 7.157, 20.131], [4.617, 3.619, 20.135], [7.73, 8.838, 18.329], [4.779, 0.039, 19.941], [1.843, 0.141, 19.913], [8.494, 1.852, 21.934], [1.774, 8.849, 23.322], [4.36, 0.1, 22.223], [7.154, 1.089, 18.445], [9.608, 3.602, 22.223], [8.553, 3.976, 18.338], [5.772, 5.346, 21.74], [10.436, 9.158, 17.882], [9.064, 6.608, 15.998], [4.482, 7.182, 20.09], [8.173, 7.098, 23.748], [2.921, 0.099, 23.747], [3.245, 5.35, 21.935], [1.917, 6.959, 19.256], [0.48, 7.102, 23.694], [7.028, 6.836, 20.11], [5.731, 3.599, 23.698], [0.523, 8.848, 21.737], [2.922, 3.599, 23.75], [1.773, 5.349, 23.322], [8.172, 0.099, 23.746], [7.026, 8.848, 23.324], [4.36, 1.934, 18.092], [1.774, 1.847, 23.322], [1.811, 3.697, 19.37], [0.522, 5.35, 21.736], [9.773, 0.111, 20.03], [0.692, 1.954, 19.626], [1.829, 1.579, 17.731], [3.244, 1.851, 21.934], [8.496, 8.849, 21.933], [8.493, 5.35, 21.932], [0.776, 8.714, 19.563], [5.411, 7.784, 17.872], [1.234, 6.854, 15.869], [2.93, 8.903, 17.97], [8.172, 3.601, 23.75], [5.772, 1.841, 21.74], [5.836, 5.258, 19.554], [0.521, 1.841, 21.738], [2.977, 3.47, 17.597], [7.128, 5.374, 17.929], [7.024, 1.848, 23.324], [3.224, 0.236, 18.539], [5.776, 1.953, 19.6], [0.634, 5.424, 19.671], [10.317, 2.331, 16.195], [8.854, 0.015, 18.177], [4.359, 3.601, 22.226], [6.249, 8.474, 19.639], [2.922, 7.099, 23.748], [5.772, 8.847, 21.74], [9.354, 0.511, 16.191], [9.61, 0.1, 22.221], [7.024, 5.349, 23.324], [3.244, 8.85, 21.933], [0.481, 3.601, 23.692], [4.36, 7.101, 22.223], [5.732, 0.101, 23.696], [0.48, 0.1, 23.694], [9.773, 2.061, 18.222], [7.258, 7.269, 16.677], [10.111, 5.243, 17.983], [9.61, 7.1, 22.221], [7.348, 1.601, 15.024], [2.02, 6.11, 12.431], [7.068, 3.566, 19.679], [9.64, 2.546, 14.245], [6.072, 6.24, 15.431], [4.668, 6.589, 11.342], [0.14, 5.582, 15.96], [4.979, 4.852, 14.878], [3.986, 5.366, 18.2], [9.159, 6.067, 10.19], [8.642, 3.362, 16.434], [3.29, 0.035, 12.276], [1.215, 3.811, 16.458], [5.757, 7.984, 13.663], [4.149, 9.699, 13.504], [0.235, 4.97, 14.074], [10.069, 8.741, 15.419], [3.951, 5.712, 13.81], [3.672, 7.165, 18.433], [7.399, 8.748, 15.417]]}, "structure_after_r2SCAN": {"cell_angstrom": [10.5, 10.5, 29.0], "elements": "O O O O Si O O Si O O O Si O O Si O O Si O O O O O O O O O O Si O Si O Si O O Si O Si O O O O Si O Si O O Si O O Si Si Si O O Si O O O O O Si Si O Si Si O Si Si Si O O O O O O O O O O O Hf Hf O Hf Hf O O O O O O O O O O O O O Hf O Hf O Hf O O O Hf O O O O Hf O O O O O Hf O Hf O Hf Hf Hf Hf Hf Hf Hf Hf O O O Hf Hf O O Hf O O O Hf O Hf Sr Sr O O O O Ti Ti O O O Ti O Sr O O Sr O Ti O", "tags": "10111101010011110011001101001001100010001001010101010111000000010100100111211111222121211122212122222212121112221111221211211111212212222222111211111111111111111111", "positions_angstrom": [[1.253, 2.103, 9.752], [8.316, 8.392, 5.428], [1.544, 4.776, 10.424], [1.236, 0.296, 12.402], [0.658, 3.467, 10.436], [8.573, 4.591, 12.447], [6.318, 6.711, 5.25], [5.31, 2.691, 12.648], [1.421, 1.264, 5.504], [6.618, 0.682, 10.092], [6.534, 1.057, 5.929], [5.37, 5.598, 5.942], [5.33, 8.862, 10.082], [4.443, 4.967, 9.363], [8.378, 8.632, 11.503], [0.331, 3.222, 12.045], [9.181, 1.003, 5.57], [1.27, 0.757, 8.801], [7.387, 9.752, 12.198], [6.78, 1.834, 12.404], [0.269, 9.429, 5.705], [5.67, 9.144, 5.737], [7.927, 7.206, 12.141], [3.32, 7.403, 9.156], [2.613, 5.385, 7.545], [4.932, 3.825, 11.575], [7.86, 4.992, 8.106], [8.038, 2.604, 7.287], [5.196, 5.16, 10.745], [3.978, 0.631, 5.705], [2.709, 4.539, 6.161], [6.787, 5.31, 10.695], [4.043, 7.962, 10.498], [3.137, 3.019, 6.458], [5.168, 0.045, 8.002], [8.206, 8.943, 8.329], [0.777, 10.125, 9.884], [0.126, 0.5, 6.087], [1.202, 4.577, 5.568], [2.591, 0.856, 7.874], [5.729, 3.472, 14.022], [9.595, 8.329, 7.75], [6.825, 8.054, 6.011], [3.01, 8.592, 11.523], [2.78, 1.459, 6.373], [4.085, 1.711, 12.82], [8.992, 4.563, 5.766], [8.145, 5.736, 11.406], [10.44, 6.802, 5.776], [9.16, 0.83, 11.252], [10.389, 5.257, 6.249], [0.086, 10.408, 11.352], [3.793, 6.082, 8.385], [9.924, 8.961, 11.917], [9.632, 3.612, 9.766], [7.515, 0.736, 11.428], [3.939, 5.173, 5.273], [8.042, 10.459, 7.763], [7.034, 8.044, 7.64], [0.086, 0.824, 7.7], [4.993, 6.322, 7.342], [9.786, 8.22, 6.135], [7.77, 4.099, 6.756], [8.204, 8.798, 9.922], [9.235, 4.966, 8.976], [5.209, 10.454, 9.626], [6.305, 4.276, 6.098], [5.329, 0.082, 6.379], [9.883, 3.879, 13.165], [7.97, 1.132, 6.652], [10.423, 5.112, 7.884], [3.954, 0.456, 10.479], [3.69, 4.034, 15.865], [9.46, 3.911, 19.958], [5.356, 7.32, 23.53], [9.694, 7.374, 19.967], [4.245, 3.828, 19.958], [7.346, 9.053, 18.18], [4.403, 0.248, 19.769], [1.498, 0.39, 19.76], [8.118, 2.068, 21.767], [1.398, 9.065, 23.156], [3.984, 0.316, 22.057], [6.795, 1.303, 18.257], [9.232, 3.818, 22.056], [8.2, 4.156, 18.16], [5.396, 5.563, 21.574], [10.072, 9.319, 17.761], [8.762, 6.809, 15.834], [4.103, 7.395, 19.922], [7.797, 7.314, 23.582], [2.546, 0.316, 23.58], [2.869, 5.566, 21.768], [1.569, 7.119, 19.113], [0.105, 7.318, 23.528], [6.643, 7.063, 19.942], [5.356, 3.816, 23.531], [0.148, 9.064, 21.571], [2.546, 3.816, 23.584], [1.397, 5.566, 23.156], [7.797, 0.315, 23.58], [6.65, 9.065, 23.157], [3.996, 2.143, 17.928], [1.398, 2.064, 23.156], [1.451, 3.909, 19.223], [0.146, 5.566, 21.57], [9.414, 0.31, 19.894], [0.348, 2.18, 19.489], [1.448, 1.794, 17.539], [2.869, 2.067, 21.767], [8.12, 9.065, 21.767], [8.117, 5.567, 21.766], [0.471, 8.907, 19.406], [5.03, 7.992, 17.699], [0.938, 7.054, 15.808], [2.481, 9.103, 17.902], [7.797, 3.817, 23.584], [5.396, 2.058, 21.574], [5.49, 5.47, 19.386], [0.146, 2.057, 21.572], [2.652, 3.7, 17.462], [6.793, 5.582, 17.778], [6.649, 2.064, 23.158], [2.851, 0.451, 18.363], [5.413, 2.16, 19.426], [0.252, 5.633, 19.513], [10.094, 2.472, 16.136], [8.516, 0.198, 18.064], [3.983, 3.817, 22.06], [5.848, 8.693, 19.473], [2.546, 7.316, 23.581], [5.397, 9.064, 21.574], [9.093, 0.664, 16.104], [9.234, 0.317, 22.055], [6.649, 5.566, 23.158], [2.869, 9.066, 21.767], [0.106, 3.818, 23.526], [3.984, 7.318, 22.057], [5.356, 0.317, 23.53], [0.105, 0.316, 23.528], [9.418, 2.24, 18.119], [6.961, 7.477, 16.548], [9.738, 5.442, 17.826], [9.234, 7.317, 22.055], [7.1, 1.631, 15.029], [1.858, 6.166, 12.279], [6.697, 3.766, 19.499], [9.541, 2.656, 14.182], [5.794, 6.415, 15.318], [4.668, 6.628, 11.29], [-0.166, 5.776, 15.835], [4.769, 4.97, 14.774], [3.642, 5.567, 18.031], [9.166, 6.077, 10.186], [8.361, 3.494, 16.288], [3.177, 0.086, 12.271], [0.89, 4.053, 16.368], [5.463, 8.078, 13.538], [3.852, 9.802, 13.631], [0.056, 5.143, 13.96], [9.815, 8.925, 15.28], [3.793, 5.806, 13.643], [3.3, 7.36, 18.261], [7.097, 8.954, 15.293]]}, "run_times": ["melt and quench of 2 cells with the learned potential PET-MAD, 64 runs (164 atoms): 2,207 to 5,026 s each on 4 vCPUs (AMD EPYC, Intel Xeon).", "r²SCAN relaxation, 128 runs (164 atoms): 118 to 1,129 s each on 16 vCPUs (AMD EPYC, Intel Xeon).", "HSE06 single point, 4 runs (164 atoms): 443 to 894 s each on 16 vCPUs (AMD EPYC, Intel Xeon)."]}